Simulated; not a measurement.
{"material": "amorphous Ti₅₆Zr₃₅Al₉ oxide", "nominal_atomic_percent": {"Al": 3.05, "O": 66.16, "Ti": 18.95, "Zr": 11.84}, "how_its_cells_were_made": "The learned potential PET-MAD-S 1.6 cooled 6 melts of about 100 atoms (starting temperature 3300 to 3700 K) at 72 to 82 K/ps, with its pressure corrected to DFT's, to 45% of their starting temperature, and then to 300 K in a few ps. VASP, in r²SCAN+rVV10 without spin, then relaxed each glass's atoms and volume at 0 K. Springs kept the hot anions from pairing. So fast a quench leaves more disorder than a real glass has, and the composition may really crystallise or unmix.", "cell": "Number 1 of 6. One cell's values scatter about the glass's.", "atoms_in_the_cell": {"Al": 4, "O": 68, "Ti": 19, "Zr": 12}, "structure": {"method": "A learned potential's quench, last relaxed in r²SCAN+rVV10 by our DFT code.", "cubic_cell_side_angstrom": 10.559, "positions_angstrom": {"Al": [[8.95, 1.03, 1.11], [8.19, 6.59, 1.13], [0.95, 0.18, 10.31], [10.41, 0.39, 7.73]], "O": [[5.37, 4.75, 6.98], [7.19, 3.09, 9.04], [0.4, 3.82, 10.45], [8.32, 1.1, 2.85], [4.5, 7.31, 7.92], [10.4, 10.52, 1.11], [3.64, 3.38, 4.76], [3.8, 6.75, 1.59], [0.9, 4.49, 7.12], [5.48, 5.02, 9.45], [9.32, 1.87, 7.37], [3.64, 10.37, 8.4], [6.13, 8.24, 9.87], [8.65, 6.83, 2.86], [4.89, 5.62, 4.18], [9.12, 2.69, 4.61], [0.48, 1.09, 3.4], [1.24, 8.95, 9.98], [9.39, 5.59, 5.57], [4.5, 2.16, 9.04], [7.54, 10.47, 0.75], [3.14, 5.46, 6.59], [7.28, 7.6, 5.07], [2.47, 1.05, 0.2], [9.38, 4.37, 8.58], [6.64, 0.47, 8.3], [7.64, 6.28, 7.72], [6.2, 10.03, 4.02], [1.11, 9.46, 7.59], [7.59, 3.66, 6.54], [9.55, 9.63, 3.73], [10.17, 4.6, 3.09], [8.58, 7.86, 10.46], [5.01, 1.23, 0.81], [8.34, 4.86, 0.83], [9.74, 2.66, 1.59], [5.24, 9.41, 1.75], [6.49, 6.85, 1.77], [2.2, 3.09, 2.56], [2.64, 4.07, 9.07], [7.27, 4.87, 4.0], [8.05, 8.77, 7.16], [4.31, 8.08, 4.25], [2.22, 9.52, 1.77], [5.29, 9.74, 6.32], [10.21, 6.99, 8.01], [10.37, 7.84, 5.44], [0.61, 7.81, 2.48], [9.53, 9.87, 8.97], [2.6, 8.08, 6.26], [1.12, 2.87, 5.3], [1.74, 5.39, 1.58], [3.48, 0.6, 5.57], [2.08, 6.08, 4.18], [2.47, 6.59, 9.24], [10.55, 0.21, 5.94], [0.26, 6.66, 10.51], [4.7, 4.04, 1.44], [7.21, 2.53, 1.15], [9.11, 1.66, 10.0], [7.88, 0.52, 5.75], [2.9, 2.21, 7.22], [0.98, 1.21, 8.84], [1.89, 9.8, 4.25], [3.95, 0.59, 3.04], [3.64, 8.72, 10.49], [5.72, 2.06, 6.42], [6.29, 2.51, 3.62]], "Ti": [[9.41, 0.79, 4.48], [0.53, 9.75, 2.76], [9.0, 3.42, 10.17], [3.68, 10.4, 1.08], [2.42, 3.7, 6.28], [2.68, 2.24, 9.12], [10.14, 8.07, 9.47], [6.85, 4.71, 8.06], [4.46, 0.86, 7.19], [5.18, 7.89, 0.8], [1.04, 9.14, 5.77], [4.39, 9.85, 4.47], [0.7, 3.83, 1.79], [6.99, 9.44, 5.76], [7.44, 1.78, 7.29], [6.77, 6.57, 3.65], [3.38, 6.73, 5.21], [4.08, 5.67, 8.31], [8.81, 7.11, 6.66]], "Zr": [[3.48, 4.88, 2.64], [9.75, 3.69, 6.33], [6.28, 0.77, 2.36], [2.0, 7.48, 0.91], [8.23, 3.36, 2.84], [0.79, 5.22, 9.05], [5.62, 3.05, 10.53], [2.32, 1.59, 4.08], [10.41, 6.47, 3.84], [2.85, 8.55, 8.38], [5.75, 3.75, 5.11], [7.49, 9.61, 9.52]]}}, "density": {"method": "The volume that VASP's r²SCAN+rVV10 gave after the learned potential's quench.", "known_error": "It was 4% from the measured density (root mean square) in 45 oxide glasses and dense films.", "g_per_cm3": 4.51}, "thermal_conductivity": {"method": "Calculated by the harmonic theory of Allen and Feldman, in r²SCAN+rVV10 without spin, by our plane-wave PAW DFT code. That relaxed the cell's atoms again at its volume, to 0.003 eV/Å, and found its force constants by perturbation theory, at 500 eV and Γ. They were interpolated to 4×4×4 wavevectors, with the long-ranged forces of the Born charges. A mode's diffusivity sums its couplings to the others by the heat flux, and we gave that sum's delta function a Gaussian's standard deviation of 1.2 meV, which is four spacings of the lower half of the modes. The modes have Bose–Einstein statistics, and the structure is frozen at every temperature. Anharmonicity, the long free paths of sound waves, any electrons' heat and a film's interfaces are left out.", "known_error": "It usually reads low, and it failed its check on films. For about 55 bulk oxide glasses at room temperature, it gave a median 0.8 of the measured value, and 0.65 to 1.1 for eight in ten. About a quarter of those were measured as diffusivities, which we multiplied by our own heat capacities. For 19 oxide and nitride films the median was 0.8 too, but that range was 0.5 to 1.6, and it predicted the changes between one laboratory's films no better than assuming none. In–Zn and In–Ga–Zn oxides read 0.45 to 0.75, and no oxide of Hf or Zr could be checked. Other temperatures are nearly unchecked, and the cold values can be much lower still, as Si₃N₄'s was at 100 K.", "at_300_k_w_per_m_k": 1.14, "along_x_y_and_z_at_300_k_w_per_m_k": [1.16, 1.21, 1.06], "by_temperature_w_per_m_k": {"100 K": 0.503, "150 K": 0.743, "200 K": 0.921, "250 K": 1.05, "300 K": 1.14, "400 K": 1.26, "500 K": 1.33, "600 K": 1.37}}, "dielectric_response": {"method": "Perturbation theory in r²SCAN+rVV10 by our DFT code, on a shifted 2×2×2 mesh, with the ions' part from the harmonic modes at Γ. One soft mode can dominate that part in a cell.", "known_error": "These weren't themselves checked against measurements. In 356 oxide cells both constants were a median 2% above those of a method in VASP, whose static constant erred by about 25% against measured oxides. That one was 1.6 to 1.8 times too high for five of nine films with much La or Zr, and only 0.4 to 0.6 of the four highest measured constants, those of Nb₂O₅, SrTa₂O₆, LaLuO₃ and a bismuth borate.", "electronic_dielectric_constant": 5.03, "static_dielectric_constant": 26.9, "mean_born_charges_e": {"Al": 3.26, "O": -2.54, "Ti": 4.95, "Zr": 5.48}}, "run_times": ["r²SCAN+rVV10 relaxation, perturbation theory with a field and Allen–Feldman sums in our DFT code (103 atoms): 538 s on 16 vCPUs (AMD EPYC)."]}